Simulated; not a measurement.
{"series": "Ions by the loss of X from CBrX2, in the gas", "what_changes": "the ligand X", "about": "These values are gathered from the members' own records, and the series may have further members that aren't given here. A pair of members is compared in the methods that have both. The methods disagree on it if two put it in opposite orders, each by more than any stated margin, and it's otherwise too close to tell if one is within that margin. Signs are counted likewise. A percentage is null where the mean size is within the margin. Agreement between methods doesn't show that they're right.", "quantities": [{"quantity": "the threshold at 0 K of dissociative attachment, with the electron on what is lost, in eV", "methods_and_checks": ["A threshold is the least energy that an electron has to bring for the parts at rest, with no barrier or resonance calculated, and a negative one means that the step gives out energy. Single points in PySCF, in a triple-zeta basis with diffuse functions (quadruple zeta for CCSD(T)), on ωB97X-D3(BJ) structures, with a shared spin–orbit shift and, unless the value is vertical, zero-point energy. A member may never have been made. Each ion has the lowest form that any start reached. Other isomers weren't searched for, and may lie lower. Thresholds of attachment aren't checked against measurements."], "members": [{"member": "e⁻ + CH2Br → CHBr + H⁻ (X = H)", "note": "The methods disagree on the spin of CHBr: the triplet is lower in PBE0-D3(BJ), by up to 0.05 eV. The relaxed CHBr is taken as the singlet in every method. In the reference determinant of CCSD(T), CHBr is a mixture of spins (⟨S²⟩ is 0.43, against 0.00 for a pure singlet), which makes CCSD(T) less sure.", "ωB97M-V": 3.58, "PBE0-D3(BJ)": 3.93, "r²SCAN-D4": 3.74, "B2GP-PLYP-D3(BJ)": 3.9, "CCSD(T)": 3.63}, {"member": "e⁻ + CF2Br → CFBr + F⁻ (X = F)", "ωB97M-V": 0.65, "PBE0-D3(BJ)": 0.99, "r²SCAN-D4": 0.98, "B2GP-PLYP-D3(BJ)": 0.7, "CCSD(T)": 0.59}, {"member": "e⁻ + CCl2Br → CClBr + Cl⁻ (X = Cl)", "ωB97M-V": -0.68, "PBE0-D3(BJ)": -0.38, "r²SCAN-D4": -0.48, "B2GP-PLYP-D3(BJ)": -0.57, "CCSD(T)": -0.72}, {"member": "e⁻ + CBrI2 → CBrI + I⁻ (X = I)", "ωB97M-V": -1.16, "PBE0-D3(BJ)": -0.94, "r²SCAN-D4": -1.09, "B2GP-PLYP-D3(BJ)": -1.0, "CCSD(T)": -1.2}], "agreement": {"margin": 0.05, "all methods": {"on_each_member's_sign": {"agree": 4, "disagree": 0}, "on_each_pair's_order": {"agree": 6, "disagree": 0}}, "PBE0-D3(BJ) against ωB97M-V": {"on_each_member's_sign": {"agree": 4, "disagree": 0}, "on_each_pair's_order": {"agree": 6, "disagree": 0}, "mean_difference": 0.302, "mean_absolute_difference_as_percent_of_the_mean_size": 19.9, "mean_absolute_difference_in_changes_between_members_as_percent_of_their_mean_size": 2.8}, "r²SCAN-D4 against ωB97M-V": {"on_each_member's_sign": {"agree": 4, "disagree": 0}, "on_each_pair's_order": {"agree": 6, "disagree": 0}, "mean_difference": 0.19, "mean_absolute_difference_as_percent_of_the_mean_size": 12.5, "mean_absolute_difference_in_changes_between_members_as_percent_of_their_mean_size": 5.3}, "B2GP-PLYP-D3(BJ) against ωB97M-V": {"on_each_member's_sign": {"agree": 4, "disagree": 0}, "on_each_pair's_order": {"agree": 6, "disagree": 0}, "mean_difference": 0.16, "mean_absolute_difference_as_percent_of_the_mean_size": 10.5, "mean_absolute_difference_in_changes_between_members_as_percent_of_their_mean_size": 5.5}, "CCSD(T) against ωB97M-V": {"on_each_member's_sign": {"agree": 4, "disagree": 0}, "on_each_pair's_order": {"agree": 6, "disagree": 0}, "mean_difference": -0.0225, "mean_absolute_difference_as_percent_of_the_mean_size": 3.1, "mean_absolute_difference_in_changes_between_members_as_percent_of_their_mean_size": 2.1}}}, {"quantity": "the threshold at 0 K of dissociative ionisation, in eV", "methods_and_checks": ["A threshold is the least energy that an electron has to bring for the parts at rest, with no barrier or resonance calculated, and a negative one means that the step gives out energy. Single points in PySCF, in a triple-zeta basis with diffuse functions (quadruple zeta for CCSD(T)), on ωB97X-D3(BJ) structures, with a shared spin–orbit shift and, unless the value is vertical, zero-point energy. A member may never have been made. Each ion has the lowest form that any start reached. Other isomers weren't searched for, and may lie lower. The check that follows covers only the members that are marked as within it. On 16 measured thresholds of dissociative ionisation (of halomethanes, three hydrides and three carbonyls), ωB97M-V is off by a mean of 0.25 eV (2.1%), which passes the limit of 3% that was set beforehand, as do its trends."], "members": [{"member": "e⁻ + CH2Br → CHBr⁺ + H + 2 e⁻ (X = H)", "ωB97M-V": 13.33, "PBE0-D3(BJ)": 13.35, "r²SCAN-D4": 13.35, "B2GP-PLYP-D3(BJ)": 13.24, "CCSD(T)": 13.29}, {"member": "e⁻ + CF2Br → CFBr⁺ + F + 2 e⁻ (X = F)", "ωB97M-V": 13.83, "PBE0-D3(BJ)": 13.85, "r²SCAN-D4": 13.86, "B2GP-PLYP-D3(BJ)": 13.76, "CCSD(T)": 13.8}, {"member": "e⁻ + CCl2Br → CClBr⁺ + Cl + 2 e⁻ (X = Cl)", "ωB97M-V": 11.88, "PBE0-D3(BJ)": 11.93, "r²SCAN-D4": 11.82, "B2GP-PLYP-D3(BJ)": 11.76, "CCSD(T)": 11.83}, {"member": "e⁻ + CBrI2 → CBrI⁺ + I + 2 e⁻ (X = I)", "ωB97M-V": 10.23, "PBE0-D3(BJ)": 10.32, "r²SCAN-D4": 10.16, "B2GP-PLYP-D3(BJ)": 10.21, "CCSD(T)": 10.2}], "agreement": {"margin": 0.05, "all methods": {"on_each_member's_sign": {"agree": 4, "disagree": 0}, "on_each_pair's_order": {"agree": 6, "disagree": 0}}, "PBE0-D3(BJ) against ωB97M-V": {"on_each_member's_sign": {"agree": 4, "disagree": 0}, "on_each_pair's_order": {"agree": 6, "disagree": 0}, "mean_difference": 0.045, "mean_absolute_difference_as_percent_of_the_mean_size": 0.4, "mean_absolute_difference_in_changes_between_members_as_percent_of_their_mean_size": 2.0}, "r²SCAN-D4 against ωB97M-V": {"on_each_member's_sign": {"agree": 4, "disagree": 0}, "on_each_pair's_order": {"agree": 6, "disagree": 0}, "mean_difference": -0.02, "mean_absolute_difference_as_percent_of_the_mean_size": 0.4, "mean_absolute_difference_in_changes_between_members_as_percent_of_their_mean_size": 3.1}, "B2GP-PLYP-D3(BJ) against ωB97M-V": {"on_each_member's_sign": {"agree": 4, "disagree": 0}, "on_each_pair's_order": {"agree": 6, "disagree": 0}, "mean_difference": -0.075, "mean_absolute_difference_as_percent_of_the_mean_size": 0.6, "mean_absolute_difference_in_changes_between_members_as_percent_of_their_mean_size": 2.6}, "CCSD(T) against ωB97M-V": {"on_each_member's_sign": {"agree": 4, "disagree": 0}, "on_each_pair's_order": {"agree": 6, "disagree": 0}, "mean_difference": -0.0375, "mean_absolute_difference_as_percent_of_the_mean_size": 0.3, "mean_absolute_difference_in_changes_between_members_as_percent_of_their_mean_size": 0.6}}}, {"quantity": "the threshold at 0 K of dissociative attachment, with the electron on what remains, in eV", "methods_and_checks": ["A threshold is the least energy that an electron has to bring for the parts at rest, with no barrier or resonance calculated, and a negative one means that the step gives out energy. Single points in PySCF, in a triple-zeta basis with diffuse functions (quadruple zeta for CCSD(T)), on ωB97X-D3(BJ) structures, with a shared spin–orbit shift and, unless the value is vertical, zero-point energy. A member may never have been made. Each ion has the lowest form that any start reached. Other isomers weren't searched for, and may lie lower. Thresholds of attachment aren't checked against measurements."], "members": [{"member": "e⁻ + CH2Br → CHBr⁻ + H (X = H)", "ωB97M-V": 2.92, "PBE0-D3(BJ)": 2.93, "r²SCAN-D4": 2.9, "B2GP-PLYP-D3(BJ)": 2.92, "CCSD(T)": 2.88}, {"member": "e⁻ + CF2Br → CFBr⁻ + F (X = F)", "ωB97M-V": 2.73, "PBE0-D3(BJ)": 2.8, "r²SCAN-D4": 2.78, "B2GP-PLYP-D3(BJ)": 2.7, "CCSD(T)": 2.67}, {"member": "e⁻ + CCl2Br → CClBr⁻ + Cl (X = Cl)", "ωB97M-V": 1.19, "PBE0-D3(BJ)": 1.28, "r²SCAN-D4": 1.15, "B2GP-PLYP-D3(BJ)": 1.14, "CCSD(T)": 1.05}, {"member": "e⁻ + CBrI2 → CBrI⁻ + I (X = I)", "ωB97M-V": -0.3, "PBE0-D3(BJ)": -0.15, "r²SCAN-D4": -0.33, "B2GP-PLYP-D3(BJ)": -0.18, "CCSD(T)": -0.33}], "agreement": {"margin": 0.05, "all methods": {"on_each_member's_sign": {"agree": 4, "disagree": 0}, "on_each_pair's_order": {"agree": 6, "disagree": 0}}, "PBE0-D3(BJ) against ωB97M-V": {"on_each_member's_sign": {"agree": 4, "disagree": 0}, "on_each_pair's_order": {"agree": 6, "disagree": 0}, "mean_difference": 0.08, "mean_absolute_difference_as_percent_of_the_mean_size": 4.5, "mean_absolute_difference_in_changes_between_members_as_percent_of_their_mean_size": 3.9}, "r²SCAN-D4 against ωB97M-V": {"on_each_member's_sign": {"agree": 4, "disagree": 0}, "on_each_pair's_order": {"agree": 6, "disagree": 0}, "mean_difference": -0.01, "mean_absolute_difference_as_percent_of_the_mean_size": 2.0, "mean_absolute_difference_in_changes_between_members_as_percent_of_their_mean_size": 2.5}, "B2GP-PLYP-D3(BJ) against ωB97M-V": {"on_each_member's_sign": {"agree": 4, "disagree": 0}, "on_each_pair's_order": {"agree": 6, "disagree": 0}, "mean_difference": 0.01, "mean_absolute_difference_as_percent_of_the_mean_size": 2.8, "mean_absolute_difference_in_changes_between_members_as_percent_of_their_mean_size": 4.8}, "CCSD(T) against ωB97M-V": {"on_each_member's_sign": {"agree": 4, "disagree": 0}, "on_each_pair's_order": {"agree": 6, "disagree": 0}, "mean_difference": -0.0675, "mean_absolute_difference_as_percent_of_the_mean_size": 3.8, "mean_absolute_difference_in_changes_between_members_as_percent_of_their_mean_size": 3.1}}}]}